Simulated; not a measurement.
{"step": "CH2CH* → CH2* + CH*", "face": "Ir(111)", "about": "Part of a network of reactions for the thermal atomic layer deposition of Ir on itself. The slab was cut from the crystal at rev-vdW-DF2's lattice (a = 3.859 Å), and is 11.1 Å thick, with its lowest 67% of atoms held. In rev-vdW-DF2's tests of this slab with Cl, CO and an adatom, a finer k-mesh than the energies' moved an energy of adsorption by up to 0.02 eV (1.0%), a wider cell (where the site was the same) by 0.05 eV (2.3%), and more held layers by 0.06 eV (2.9%), where the percentages are of those energies' mean size.", "method": "Plane-wave PAW DFT in our DFT code. rev-vdW-DF2 made the structures and vibrations, from starts that learned potentials proposed, and r²SCAN+rVV10, optB88-vdW and RPBE are single points on those structures. optB88-vdW is close kin to rev-vdW-DF2, so their agreement shows little, and RPBE has no dispersion, so it binds large fragments too weakly. A star marks what is adsorbed. Each fragment is alone in its cell on a clean face, where a film that grows is crowded and rough. Energies are electronic, with no zero-point energy unless they say so. The slab is Ir96, with its lowest 64 atoms held, in a cell of 1.03 nm² by 27.5 Å, with a dipole correction. Its k-mesh is 2×2 shifted for structures and 3×3 shifted for energies, which are extrapolated from a Gaussian smearing of 0.2 eV. Each energy had a search for lower electronic states. rev-vdW-DF2's also tested for a magnet, and the other methods have spin only where it found one. Wavenumbers are with the slab held still, so by the reduced mass the stretch of a bond to one of its atoms is too low, by up to about half where that atom is much the lighter. Reactants and products are each at their lowest found, and apart, from runs that aren't among those timed here. Atoms count as bonded within 1.22 times the sum of their covalent radii plus 0.1 Å, and hollows of different stacking aren't told apart.", "search": "The learned potential PET-MAD began 18 scans and 40 guesses with the bonds half made, and refined the lowest, which it also tried at 24 other places. Another learned potential climbed from 32 copies of the lowest tops. DFT tried 4 of the lowest paths, and a lower one may exist. Moves between sites and conformers are taken to be faster than the step. One calculator jumped between all these structures, which is the likely cause of any warning on its trajectory's energy.", "known_errors": ["Against 15 barriers of small molecules on Ru, Rh, Ir and NiAl, derived from measurements (three are those of functionals that match molecular beams, one of them RPBE), the mean absolute error was 0.41 eV (46% of the mean size) in rev-vdW-DF2, 0.50 (55%) in r²SCAN+rVV10, 0.35 (39%) in optB88-vdW and 0.16 (18%) in RPBE. On average rev-vdW-DF2 put the 7 from the gas 0.56 eV (77%) too low, the 5 splittings on the surface 0.29 eV (31%) too low and the 3 recombinations 0.28 eV (22%) too high. In rev-vdW-DF2, 29 differences between them of over 0.2 eV (0.87 on average) were 58% off, and 86% had the right sign. So rev-vdW-DF2 missed our pass mark (0.2 eV and 25%, with differences under 50% off and 85% right in sign). RPBE met it. Trends between faces are barely tested. No measured case had a halogen, a precursor or a large ligand, or was on Mo or a silicide.", "A random 162 steps were searched again on PET-MAD alone, about three times as hard and from another seed. In rev-vdW-DF2 its top was over 0.1 eV lower (about 14% of a typical barrier) in 24, and that much higher in 11. Only 10 of the lower ones were converged saddles that lead to the products, and those were at most 0.5 eV lower.", "As a test of the program alone, VASP made r²SCAN+rVV10 single points on the same structures for 1099 steps of smaller fragments without spin. Its barriers differed from our DFT code's by a mean 0.004 eV (0.6% of their mean size), and by at most 0.03."], "outcome": "The top is a saddle that was converged on DFT's forces, with a negative curvature along its mode. DFT relaxations from its two sides gave the structures before and after it. Those could stop at 0.05 eV/Å, so either may be a shelf and no true minimum.", "top_above_the_reactants_eV": {"rev-vdW-DF2": 1.17, "r²SCAN+rVV10": 1.15, "optB88-vdW": 1.21, "RPBE": 1.18, "range": "0.06 eV, 5% of their mean size (0.06 eV without RPBE)"}, "reaction_energy_eV": {"rev-vdW-DF2": -0.24, "r²SCAN+rVV10": -0.34, "optB88-vdW": -0.18, "RPBE": -0.2, "range": "0.16 eV, 67% of their mean size (0.16 eV without RPBE)", "signs": "agree"}, "rates": {"about": "By transition-state theory, at kT/h over the highest in free energy of the top and the two sides, with no tunnelling, diffusion or count of equivalent paths. Where two fragments meet, a constant is per site, and is to be multiplied by both coverages. The adsorbate's atoms vibrate harmonically on a rigid slab, with imaginary modes and those under 50 cm⁻¹ raised to that, which understates the entropy of what is loosely bound.", "°C": [200, 300, 400], "forward": {"rev-vdW-DF2_zero_point_change_to_the_top_eV": -0.09, "rev-vdW-DF2_prefactor_over_the_top_at_300_°C_per_s": "1.6e+13", "log10_rate_constant_per_s": {"rev-vdW-DF2": [1.6, 3.7, 5.2], "r²SCAN+rVV10": [1.9, 3.9, 5.4], "optB88-vdW": [1.2, 3.3, 4.9], "RPBE": [1.5, 3.6, 5.1], "range": [0.7, 0.6, 0.5], "range_without_RPBE": [0.7, 0.6, 0.5]}}, "backward": {"rev-vdW-DF2_zero_point_change_to_the_top_eV": -0.02, "rev-vdW-DF2_prefactor_over_the_top_at_300_°C_per_s": "1.0e+13", "log10_rate_constant_per_s": {"rev-vdW-DF2": [-1.8, 0.8, 2.6], "r²SCAN+rVV10": [-2.6, 0.1, 2.1], "optB88-vdW": [-1.7, 0.9, 2.8], "RPBE": [-1.5, 1.1, 2.9], "range": [1.1, 1.0, 0.8], "range_without_RPBE": [0.9, 0.8, 0.7]}}}, "in_rev-vdW-DF2": {"apart": {"CH2CH*": "C to 2 Ir; C to 1 Ir", "CH2*": "C to 2 Ir", "CH*": "C to 3 Ir"}, "along_the_path": {"before": {"eV_against_the_top_on_the_structures_mesh": -1.15, "parting_C1–C3_Å": 1.48, "bonded": "C to 2 Ir; C to 1 Ir"}, "top": {"eV_against_the_top_on_the_structures_mesh": 0.0, "parting_C1–C3_Å": 2.01, "bonded": "C to 3 Ir; C to 1 Ir"}, "after": {"eV_against_the_top_on_the_structures_mesh": -1.44, "parting_C1–C3_Å": 3.04, "bonded": "C to 3 Ir; C to 2 Ir"}}, "at_the_top": {"bonds_to_the_slab_Å": {"C1–Ir(s)": [2.01, 2.02, 2.15], "C3–Ir(s)": [1.94]}, "own_bonds_Å": {"C1–H2": 1.1, "C3–H4": 1.1, "C3–H5": 1.1}, "bader_charge_e": -0.29, "bader_charges_e": {"C1": -0.42, "H2": 0.12, "C3": -0.14, "H4": 0.07, "H5": 0.07}, "work_function_eV": {"clean": 5.75, "with_it": 5.02}, "d_band_centre_of_the_bonded_atoms_when_clean_eV": -2.13, "largest_move_of_a_slab_atom_Å": 0.19, "wavenumbers_cm-1": "264i 110 300 431 532 564 613 651 796 796 944 1353 2956 2975 3080", "structure_Å": "C1 0.00 0.00 1.37; H2 0.21 0.12 2.45; C3 -1.61 -0.92 2.13; H4 -2.14 -0.15 2.72; H5 -1.22 -1.77 2.71; Ir(s) 1.25 -0.92 0.09; Ir(s) -0.18 1.54 0.08; Ir(s) -1.57 -0.89 0.19"}}, "run_times": ["a search for a fragment's poses with the learned potential PET-MAD (101 atoms): 114 s on 16 vCPUs (AMD EPYC).", "a search for a step's saddles with the learned potential PET-MAD (101 atoms): 921 s on 16 vCPUs (AMD EPYC).", "rev-vdW-DF2 search for a saddle and its ends in our DFT code, with the learned potential PET-MAD choosing the steps, 2 runs (101 atoms): 662 to 2,075 s each on 16 vCPUs (AMD EPYC).", "rev-vdW-DF2 relaxation of a slab in our DFT code (96 atoms): 58 s on 16 vCPUs (AMD EPYC).", "rev-vdW-DF2 single point on a slab in our DFT code, with a search for lower electronic states, 3 runs (96 to 101 atoms): 30 to 457 s each on 16 vCPUs (AMD EPYC).", "r²SCAN+rVV10 single point on a slab in our DFT code, with a search for lower electronic states, 2 runs (96 to 101 atoms): 206 to 275 s each on 16 vCPUs (AMD EPYC).", "optB88-vdW single point on a slab in our DFT code, with a search for lower electronic states, 2 runs (96 to 101 atoms): 52 to 59 s each on 16 vCPUs (AMD EPYC).", "RPBE single point on a slab in our DFT code, with a search for lower electronic states, 2 runs (96 to 101 atoms): 39 to 43 s each on 16 vCPUs (AMD EPYC).", "searches for saddles and their ends with a learned potential, and not DFT (101 atoms): 13 s on one shared H100.", "rev-vdW-DF2 force constants of an adsorbate by finite differences in our DFT code (101 atoms): 931 s on 16 vCPUs (AMD EPYC)."]}